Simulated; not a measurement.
{"material": "amorphous Si₀.₇Er₀.₃O₁.₈₅ on 4H-SiC", "family": "amorphous insulators on GaN and silicon carbide", "design": {"channel": "4H-SiC", "host": "Si", "guest": "Er", "share": 0.3, "nitrogen": 0}, "what": "one cell of amorphous Si₀.₇Er₀.₃O₁.₈₅", "formula": "Er12O74Si28", "method": "Quenched from the melt with the learned potential PET-MAD, which also gave the vibrations, and relaxed with its cell in r²SCAN (our DFT code). The gap with vibrations is from one snapshot, so its difference from the gap at rest is noisy. A gap is at Γ. It passes over one filled level for every 20 anions, and up to as many empty ones that are spread over fewer than ten atoms. The optical permittivity is from r²SCAN in VASP.", "check_against_measurements": {"summary": "Barriers for holes were compared with 18 photoemission values from three groups, mostly of simple oxides on GaN. A change of insulator within one group's values was 0.63 eV off, against 1.03 eV for predicting no change, but among the metal oxides alone it was hardly better than predicting no change. Barriers for electrons failed the same check (1.6 eV off, no better than no change), and oxynitrides, the interface's own dipole and the other properties are unchecked.", "properties": {"barrier for holes": {"bar": "missed, with an error in a change of 0.63 eV, where 0.5 was allowed and predicting no change gives 1.03", "least_change_taken_as_resolved": "0.65 eV"}}, "failed": {"barrier for electrons": "an error in a change of 1.63 eV, against a bar of 0.50 and 1.60 for predicting no change"}}, "known_limit": "Against 12 measured cases on GaN and SiC, ten of this method's conduction edges were within about 0.8 eV, as often high as low. MgO's was about 3 eV too low, and that of an oxide of Al and Ti 1.5 eV too high. So a change in the barrier for electrons between insulators was no better than predicting none. Where our DFT code holds a lanthanide's 4f shell in the core, it uses pslibrary's PAW files with an added f projector. That projector was set by agreement with VASP, so a repeat in VASP isn't wholly independent.", "caveats": ["The learned potential treated Er as Y. DFT has Er with its 4f shell in the core, so the edges leave out any 4f levels.", "By our own rule, a cell is partly crystallised if its cations' strongest Bragg peak is over half a perfect crystal's. Glassy ones have 0.15 to 0.4 of it, and some lie between.", "The hybrid's gaps of these glasses can miss those of real films by about 2 eV either way. Silica's is 9.9 eV against a measured 8.9 (Afanas'ev and Stesmans, 2000), and MgO's barriers on GaN are 2.3 eV for holes and 0.1 for electrons, against a measured 1.2 and 2.8 (Supardan and colleagues, 2019)."], "quench_ps": 13.8, "partly_crystallised": false, "density_g_cm3": 3.831, "optical_permittivity_zz": 2.483, "gap_ev": {"r2scan": 4.927, "hse06": 5.994, "dielectric_dependent_pbe0": 8.244, "dielectric_dependent_pbe0_with_vibrations": 7.951}, "cations": {"Er": {"anions_around": 6.083, "median_bond_angstrom": 2.277}, "Si": {"anions_around": 4.0, "median_bond_angstrom": 1.621}}, "largest_force_left_ev_angstrom": 0.053, "structure_from_learned_potential": {"lattice_angstrom": [[12.072, 0.0, 0.0], [0.0, 12.072, 0.0], [0.0, 0.0, 12.072]], "sites_fractional": [["O", 0.48, 0.7567, 0.4092], ["O", 0.1645, 0.2639, 0.5266], ["O", 0.0287, 0.9247, 0.4355], ["Si", 0.9881, 0.1695, 0.2369], ["Er", 0.8898, 0.8792, 0.8909], ["O", 0.8861, 0.5175, 0.665], ["O", 0.6466, 0.1778, 0.4923], ["Si", 0.793, 0.0163, 0.295], ["Si", 0.9277, 0.8135, 0.173], ["O", 0.057, 0.0725, 0.168], ["Er", 0.1422, 0.9428, 0.2965], ["O", 0.8883, 0.1117, 0.3074], ["O", 0.6063, 0.9616, 0.895], ["Er", 0.8956, 0.2405, 0.9394], ["Si", 0.9405, 0.1868, 0.6681], ["Er", 0.7232, 0.0403, 0.5842], ["Si", 0.9966, 0.9576, 0.5613], ["O", 0.0899, 0.6194, 0.3229], ["Si", 0.4592, 0.4789, 0.5103], ["O", 0.6115, 0.1039, 0.7284], ["O", 0.296, 0.0513, 0.6363], ["O", 0.4891, 0.2405, 0.2731], ["Si", 0.3336, 0.0562, 0.5116], ["Si", 0.0641, 0.0691, 0.0283], ["O", 0.5032, 0.3499, 0.4621], ["O", 0.2601, 0.1462, 0.8622], ["O", 0.0017, 0.7832, 0.8013], ["Er", 0.8421, 0.8042, 0.4282], ["O", 0.6893, 0.7345, 0.4689], ["Si", 0.6976, 0.6255, 0.8868], ["O", 0.2964, 0.7147, 0.9468], ["O", 0.5057, 0.7731, 0.9486], ["O", 0.8079, 0.1772, 0.6618], ["O", 0.504, 0.9503, 0.2456], ["O", 0.1594, 0.9898, 0.9831], ["Si", 0.6687, 0.4191, 0.0138], ["Si", 0.0855, 0.3596, 0.5768], ["O", 0.6578, 0.5532, 0.9923], ["O", 0.8163, 0.3671, 0.8133], ["O", 0.4193, 0.1536, 0.4773], ["O", 0.3888, 0.6387, 0.7686], ["O", 0.8742, 0.9064, 0.5796], ["O", 0.3194, 0.2433, 0.0352], ["Si", 0.616, 0.8471, 0.9617], ["O", 0.8966, 0.7024, 0.2458], ["O", 0.2246, 0.0828, 0.4262], ["O", 0.145, 0.4066, 0.6872], ["O", 0.5529, 0.558, 0.4531], ["O", 0.6967, 0.0596, 0.2096], ["O", 0.4844, 0.4869, 0.6452], ["Si", 0.378, 0.9213, 0.2135], ["Si", 0.1889, 0.2144, 0.406], ["O", 0.0553, 0.8426, 0.1907], ["O", 0.0995, 0.2015, 0.9998], ["Si", 0.3638, 0.8169, 0.4306], ["O", 0.0023, 0.4587, 0.85], ["O", 0.5174, 0.0868, 0.0785], ["O", 0.9439, 0.0487, 0.9759], ["O", 0.8521, 0.903, 0.2496], ["Er", 0.6707, 0.2827, 0.7557], ["Si", 0.9592, 0.6046, 0.3197], ["O", 0.6075, 0.6028, 0.7896], ["Er", 0.7985, 0.3693, 0.2162], ["O", 0.9647, 0.3028, 0.5992], ["O", 0.0548, 0.4539, 0.4907], ["O", 0.2143, 0.7783, 0.7578], ["O", 0.9302, 0.2542, 0.1543], ["O", 0.2684, 0.7546, 0.491], ["O", 0.5267, 0.7006, 0.6139], ["O", 0.5907, 0.3446, 0.9326], ["O", 0.6865, 0.3739, 0.5938], ["O", 0.7324, 0.3576, 0.3879], ["Si", 0.426, 0.2522, 0.3867], ["Si", 0.2181, 0.245, 0.9427], ["Si", 0.6525, 0.3077, 0.4831], ["Si", 0.5904, 0.0001, 0.1532], ["O", 0.7099, 0.7614, 0.9128], ["O", 0.9916, 0.1915, 0.7892], ["Er", 0.8617, 0.4633, 0.5037], ["Si", 0.5683, 0.6895, 0.4846], ["O", 0.779, 0.9701, 0.7749], ["Er", 0.4941, 0.2696, 0.0991], ["O", 0.7966, 0.3792, 0.0295], ["Er", 0.1752, 0.6002, 0.4782], ["O", 0.0822, 0.214, 0.324], ["O", 0.2949, 0.0242, 0.1973], ["O", 0.0886, 0.9054, 0.6506], ["Er", 0.3337, 0.0532, 0.0162], ["Si", 0.5026, 0.607, 0.7062], ["O", 0.3549, 0.922, 0.8866], ["Si", 0.8806, 0.484, 0.7907], ["O", 0.3899, 0.9412, 0.4743], ["O", 0.7359, 0.1549, 0.8954], ["O", 0.7461, 0.9764, 0.4115], ["O", 0.8207, 0.5868, 0.8563], ["O", 0.6221, 0.3933, 0.1396], ["O", 0.376, 0.866, 0.0897], ["O", 0.8857, 0.8117, 0.0501], ["Si", 0.0861, 0.7731, 0.6999], ["O", 0.334, 0.4999, 0.4819], ["O", 0.3145, 0.8422, 0.3017], ["O", 0.6354, 0.8898, 0.0874], ["Si", 0.1306, 0.4503, 0.8125], ["Si", 0.3803, 0.8157, 0.9645], ["Er", 0.2192, 0.9877, 0.7758], ["O", 0.0803, 0.679, 0.6113], ["O", 0.9064, 0.4843, 0.2909], ["O", 0.9959, 0.0891, 0.5903], ["Si", 0.2714, 0.6722, 0.8211], ["O", 0.2958, 0.2818, 0.3586], ["O", 0.9031, 0.631, 0.4419], ["O", 0.196, 0.3667, 0.8949], ["O", 0.1885, 0.5697, 0.8242], ["Si", 0.6851, 0.0494, 0.8276]]}, "structure_after_r2scan": {"lattice_angstrom": [[11.997, 0.021, -0.181], [0.021, 11.929, -0.162], [-0.181, -0.162, 12.053]], "sites_fractional": [["O", 0.4765, 0.7519, 0.4069], ["O", 0.1679, 0.2677, 0.5241], ["O", 0.0328, 0.9266, 0.4341], ["Si", 0.9872, 0.1673, 0.2347], ["Er", 0.8895, 0.8752, 0.8883], ["O", 0.8839, 0.5166, 0.6673], ["O", 0.6485, 0.1737, 0.49], ["Si", 0.7947, 0.0189, 0.2958], ["Si", 0.928, 0.8112, 0.1726], ["O", 0.0521, 0.0659, 0.1655], ["Er", 0.1416, 0.9442, 0.2966], ["O", 0.8912, 0.1147, 0.3107], ["O", 0.612, 0.9656, 0.8988], ["Er", 0.8939, 0.2425, 0.9398], ["Si", 0.9411, 0.1902, 0.6687], ["Er", 0.7229, 0.0362, 0.5828], ["Si", 0.0004, 0.9585, 0.5601], ["O", 0.0848, 0.6151, 0.3238], ["Si", 0.462, 0.4794, 0.506], ["O", 0.612, 0.0998, 0.7233], ["O", 0.3008, 0.0562, 0.6397], ["O", 0.4906, 0.2345, 0.2712], ["Si", 0.3368, 0.0572, 0.5151], ["Si", 0.0622, 0.0656, 0.0257], ["O", 0.5071, 0.349, 0.4589], ["O", 0.2551, 0.1429, 0.8658], ["O", 0.9992, 0.7814, 0.7955], ["Er", 0.8384, 0.8049, 0.4235], ["O", 0.6867, 0.7458, 0.4755], ["Si", 0.6985, 0.6264, 0.8904], ["O", 0.2996, 0.7145, 0.9494], ["O", 0.5079, 0.7754, 0.9477], ["O", 0.8085, 0.1737, 0.6607], ["O", 0.504, 0.959, 0.2514], ["O", 0.1584, 0.9848, 0.9829], ["Si", 0.6661, 0.4178, 0.0123], ["Si", 0.0844, 0.3598, 0.5759], ["O", 0.6581, 0.5537, 0.9928], ["O", 0.8127, 0.368, 0.8152], ["O", 0.4224, 0.1535, 0.4789], ["O", 0.388, 0.6394, 0.7669], ["O", 0.8776, 0.9069, 0.5743], ["O", 0.3186, 0.2438, 0.0397], ["Si", 0.6183, 0.851, 0.9648], ["O", 0.8917, 0.7019, 0.2446], ["O", 0.2265, 0.0814, 0.4274], ["O", 0.1436, 0.403, 0.6906], ["O", 0.5586, 0.5577, 0.4547], ["O", 0.6972, 0.0677, 0.2119], ["O", 0.4847, 0.4871, 0.6417], ["Si", 0.3771, 0.927, 0.2169], ["Si", 0.1924, 0.2142, 0.4043], ["O", 0.0573, 0.8346, 0.1955], ["O", 0.0986, 0.1998, 0.0042], ["Si", 0.3616, 0.8158, 0.4289], ["O", 0.0016, 0.4599, 0.853], ["O", 0.513, 0.0888, 0.0795], ["O", 0.9421, 0.0466, 0.9672], ["O", 0.853, 0.9043, 0.2478], ["Er", 0.6699, 0.2799, 0.7531], ["Si", 0.9533, 0.6016, 0.3179], ["O", 0.6084, 0.6039, 0.7897], ["Er", 0.7939, 0.3616, 0.2159], ["O", 0.9629, 0.3024, 0.5938], ["O", 0.052, 0.456, 0.4923], ["O", 0.2146, 0.7793, 0.7611], ["O", 0.9252, 0.2493, 0.1513], ["O", 0.2639, 0.7554, 0.4846], ["O", 0.5242, 0.7034, 0.6148], ["O", 0.5881, 0.3421, 0.9278], ["O", 0.6897, 0.3724, 0.5961], ["O", 0.7356, 0.3541, 0.3895], ["Si", 0.4295, 0.2477, 0.3849], ["Si", 0.2148, 0.2447, 0.9465], ["Si", 0.6565, 0.3049, 0.4832], ["Si", 0.5876, 0.0054, 0.1576], ["O", 0.7118, 0.7637, 0.9167], ["O", 0.9908, 0.2043, 0.7917], ["Er", 0.862, 0.4643, 0.5048], ["Si", 0.5683, 0.6919, 0.4869], ["O", 0.7788, 0.9642, 0.7716], ["Er", 0.4915, 0.2707, 0.1009], ["O", 0.7945, 0.3769, 0.0318], ["Er", 0.1755, 0.5987, 0.4745], ["O", 0.0851, 0.2143, 0.32], ["O", 0.2906, 0.0285, 0.1992], ["O", 0.0919, 0.9049, 0.6515], ["Er", 0.3278, 0.0536, 0.0211], ["Si", 0.502, 0.6088, 0.7054], ["O", 0.3561, 0.9246, 0.8894], ["Si", 0.8786, 0.484, 0.7927], ["O", 0.3926, 0.939, 0.4805], ["O", 0.7394, 0.1571, 0.8899], ["O", 0.7482, 0.9769, 0.4092], ["O", 0.8222, 0.5892, 0.8605], ["O", 0.6207, 0.3936, 0.1381], ["O", 0.3784, 0.8707, 0.0917], ["O", 0.8887, 0.8118, 0.0475], ["Si", 0.0863, 0.7719, 0.6987], ["O", 0.3363, 0.5026, 0.4735], ["O", 0.3129, 0.8467, 0.3005], ["O", 0.6332, 0.8926, 0.0931], ["Si", 0.1288, 0.4494, 0.8157], ["Si", 0.3828, 0.8181, 0.9662], ["Er", 0.2258, 0.9863, 0.7725], ["O", 0.0841, 0.6762, 0.6077], ["O", 0.9011, 0.48, 0.2853], ["O", 0.0021, 0.0905, 0.5954], ["Si", 0.2723, 0.6716, 0.8227], ["O", 0.2986, 0.2787, 0.3563], ["O", 0.896, 0.63, 0.4388], ["O", 0.1946, 0.367, 0.8998], ["O", 0.1882, 0.5697, 0.8258], ["Si", 0.687, 0.0474, 0.8242]]}, "run_times": ["r²SCAN and HSE06 on the channel's crystal in our DFT code (8 atoms): 8 s on 16 vCPUs (Intel Xeon).", "melt, quench and vibrations of the glass with PET-MAD, 6 runs (114 atoms): 875 to 1,836 s each on 4 vCPUs (AMD EPYC, Intel Xeon).", "r²SCAN relaxation of the glass in our DFT code, 6 runs (114 atoms): 257 to 778 s each on 16 vCPUs (AMD EPYC, Intel Xeon).", "levels of the glass in our DFT code, once with HSE06 and twice with dielectric-dependent PBE0, 6 runs (114 atoms): 274 to 565 s each on 16 vCPUs (AMD EPYC).", "melt and quench of the insulator on the channel with PET-MAD, 10 runs (277 atoms): 993 to 1,587 s each on 16 vCPUs (AMD EPYC).", "r²SCAN relaxation of the stack in our DFT code, 10 runs (373 atoms): 217 to 837 s each on 16 vCPUs (AMD EPYC, Intel Xeon)."]}